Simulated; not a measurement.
{"formula": "AgGaP2Se6", "space_group": "P-31c", "property": "point defect", "of": {"defect": "Ga vacancy"}, "method": {"name": "HSE06 supercell at one k-point, with the atoms held where r²SCAN+rVV10 left them after a search in PBEsol, and corrected for its size", "program": "VASP 6.6.1, with our DFT code for the band gap and the permittivities, and pydefect 0.10.1 for the correction"}, "notes": ["Charges from +3 to −3 were calculated, in a supercell of 60 atoms whose images lie 11.0 Å apart. There, at one mean-value k-point, away from Γ, VASP relaxed 21 defect structures with PBEsol, and then, with r²SCAN+rVV10, the best at each charge that the defect held. A relaxation stops, often at its first step in the second functional, once it is predicted to gain under 4 meV more in the first or 8 meV in the second, and that gain is counted. One that runs out of steps may have up to 50 meV left. The size correction (after Kumagai and Oba) uses a static permittivity of 6.4 to 18.6 by axis.", "VASP then ran HSE06 on six of the defect's structures and on the perfect cell, with the atoms held. Those are the states that were stable in r²SCAN or might become so, and the hybrid hasn't tested any other charge. The valence-band top is the perfect cell's highest level, moved by r²SCAN's step from its k-point to the true top, and the gap of 1.4 eV is HSE06's by our DFT code.", "Each charge's spin was chosen at a k-point that splits degenerate levels, and in PBEsol unless another came close there, so a higher one may be the true one.", "The remaining notes are on the crystal's structure and ground state.", "A real form can lie above another if it is made at high pressure or temperature. DFT can also misrank two forms, as r²SCAN puts rutile above anatase, and hcp Co above bcc.", "r²SCAN+rVV10 puts Cu's and Ag's filled d levels too high, so such a compound's gap is typically 0.6 to 1.1 eV too narrow, and can close."], "caution": "Some of these results are doubtful; see the notes after them.", "values": {"host_band_gap_eV": 1.36, "stable_charges": [0, -1, -2, -3], "further_charges_may_be_stable": true, "transition_levels": [{"charges": "0/-1", "above_valence_band_eV": null, "below_conduction_band_eV": null}, {"charges": "-1/-2", "above_valence_band_eV": 0.87, "below_conduction_band_eV": 0.49}, {"charges": "-2/-3", "above_valence_band_eV": 1.3, "below_conduction_band_eV": 0.06}]}, "structure": {"cell": {"a": 6.372, "c": 13.404}, "sites": [["Ag", "2c", "1/3", "2/3", 0.25], ["Ga", "2a", 0, 0, 0.25], ["P", "4f", "1/3", "2/3", 0.6665], ["Se", "12i", 0.0171, 0.32, 0.6222]], "relaxed_in": "r²SCAN+rVV10", "starting_structure": "a measured one from the Crystallography Open Database"}, "ground_state": {"method": "r²SCAN+rVV10", "program": "our DFT code", "energy_above_hull_meV_per_atom": 6, "magnetic_order": "none"}, "notes_on_the_results": {"notes": ["A carrier is widely spread in the hybrid. In so small a cell its exchange with itself and the size correction then make its level too deep, so that isn't settled. In our tests such acceptors came out 0.15 to 0.35 eV deeper than measured.", "A charge of +1 isn't counted, since its last carriers are probably the band's own, which only so small a cell holds near the defect.", "As the Fermi level rises through the gap, the defect's charge seems to go from +1 to 0, then −1, then −2, then −3. (+1/0) isn't settled, and came out 0.04 eV above the valence-band top and 1.32 eV below the conduction-band bottom. (0/−1) isn't settled, and came out 0.40 eV above the valence-band top and 0.96 eV below the conduction-band bottom. (−1/−2) lies 0.87 eV above the valence-band top and 0.49 eV below the conduction-band bottom. (−2/−3) lies 1.30 eV above the valence-band top and 0.06 eV below the conduction-band bottom.", "Counting from the valence-band top, the study from r²SCAN+rVV10's energies, in the same gap, has (0/−1) at 0.19 eV; (−1/−2) at 0.25 eV; (−2/−3) at 1.30 eV. Not all of that study's levels are settled.", "At a charge of +1, its 6 nearest Se (at first 2.62 Å away) move by up to 0.2 Å outwards. At a charge of 0, with one unpaired electron and 73% of the atoms' spin on four Se and one Ag, its 6 nearest Se (at first 2.62 Å away) move by up to 0.2 Å outwards and 0.1 Å inwards. At a charge of −1, with two unpaired electrons, its 6 nearest Se (at first 2.62 Å away) move about 0.1 Å outwards. At a charge of −2, with one unpaired electron and 77% of the atoms' spin on one Ag and four Se, its 6 nearest Se (at first 2.62 Å away) move by up to 0.3 Å outwards and 0.1 Å inwards. At a charge of −3, its 6 nearest Se (at first 2.62 Å away) move about 0.1 Å outwards.", "At a charge of +1 and 0 a carrier has a wide orbital, which in so small a cell gains up to 0.09 eV too much by exchange with itself, so it may be bound that much less.", "That near the conduction-band bottom, and at so high a charge, (−2/−3) may not lie in the gap at all, given the error of the correction for the cell's size.", "The study in r²SCAN has these doubts, which the hybrid hasn't tested. Two or more of the vacancy's holes can bond the anions around it in many ways, and the search began from few of those. In our tests on cations' vacancies a wider one lowered some states by over 1 eV, and changed the stable charges of 25 of 38, mostly by adding a positive one low in the gap. So at the charges that hold that many holes the energy may be too high, and a stable charge or a level may be missing or wrong.", "In r²SCAN another spin lay about as low at a charge of 0. The hybrid wasn't run with that spin, so such a charge may be more stable than it seems here.", "The remaining notes are on the crystal's structure and ground state.", "The crystal lies 6 meV per atom above another structure of this formula, a measured one (COD 1509346) in space group Pbca."], "on_the_method": {"known_error": "This sort of defect wasn't checked systematically, but donors' levels deeper than 0.1 eV were 0.3 eV from measured ones on average, and anion vacancies' 0.5 eV."}}, "run_times": {"this_property": ["Our DFT code, r²SCAN single point, 2 runs (20 atoms): 14 s (32 k-points) and 25 s (108 k-points) on 4 vCPUs (AMD EPYC).", "Our DFT code, r²SCAN single point with band energies, 3 runs (20 atoms, 75 k-points): from 13 s (bands at 33 k-points) to 18 s (bands at 54 k-points) on 16 vCPUs (AMD EPYC), summing to 44 s.", "Our DFT code, HSE06 single point with band energies (20 atoms, 48 k-points, bands at 2 k-points): 2.4 min on 32 vCPUs (AMD EPYC).", "Our DFT code, r²SCAN single point with band energies (20 atoms, 48 k-points, bands at 4 k-points): 22 s on 4 vCPUs (AMD EPYC).", "Our DFT code, r²SCAN DFPT Γ-point phonons, permittivity and Born charges with their ground state (20 atoms, 75 k-points, 147-point k-mesh for the density and further k-points of its own for the field's response): 2.8 min on 16 vCPUs (AMD EPYC).", "pydefect, finite-size charge corrections, 41 runs: 2 to 4 s each on 4 vCPUs (Intel Xeon), summing to 1.7 min.", "Its runs, timed or not, include those on the perfect crystal, and the semilocal search for the defect's structures."]}}